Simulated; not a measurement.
{"formula": "Rb7NaSi8", "space_group": "Pa-3", "property": "lattice thermal conductivity", "of": {"temperature_K": 600}, "method": {"name": "the phonons' Boltzmann equation with three-phonon, four-phonon and isotope scattering, and wave-like tunnelling between branches, on forces from r²SCAN", "program": "The DFT code, phono3py 4.13 and FourPhonon 1.3, with our own scripts for the force constants", "known_error": "In our tests near 300 K, some in PBEsol, crystals that were too anharmonic for this method or had imaginary modes came out at 0.3 to 4 times the measured value."}, "notes": ["The crystal is taken as perfectly ordered, and any mixing of its elements on one kind of site, as in a solid solution, would usually lower the conductivity, and greatly if their masses differ widely.", "An element's sites are numbered in the order in which the structure lists them.", "Wavevectors q are in the reciprocal axes of the conventional cell.", "The remaining notes are on the crystal's structure and ground state.", "The gap in r²SCAN is typically 20 to 30% too narrow, by our tests."], "caution": "Some of these results are doubtful; see the notes after them.", "structure": {"cell": {"a": 13.074}, "sites": [["Rb", "4a", 0, 0, 0], ["Rb", "24d", 0.042, 0.2254, 0.3132], ["Na", "4b", 0.5, 0.5, 0.5], ["Si", "8c", 0.3017, 0.3017, 0.3017], ["Si", "24d", 0.0616, 0.7013, 0.9231]], "relaxed_in": "r²SCAN", "starting_structure": "a calculated one from the Materials Project"}, "values": {"conductivity_W_per_m_K": null}, "ground_state": {"method": "r²SCAN", "program": "dft", "energy_above_hull_meV_per_atom": 0, "magnetic_order": "none"}, "notes_on_the_results": {"notes": ["The conductivity isn't settled, since in displacements as large as thermal motion's at 600 K the cubic forces are 30.5% of the harmonic ones, and we trust force constants of the lattice at rest only up to 30%. The fitted force constants give no imaginary phonon.", "Its phonons' widths are on average 13.6% of their frequencies, where we trust this perturbation theory only up to 8%. Without four-phonon scattering, whose calculated rates are unsure once they are so high, the mean width would be 6.6%. The solution itself came to 0.24 W/(m K), as a mean over directions. That and the figures below may be far off, and count as no values. In our tests, crystals that were too anharmonic mostly came out at 0.4 to 0.9 times their measured conductivities, but CuI at 4 times. The force constants were fitted to the forces in 22 randomly displaced supercells, with Born charges found by perturbation theory with r²SCAN.", "The heat capacity is 1.16 MJ/(m³ K). In displacements as large as classical thermal motion's, the cubic forces are 31% of the harmonic ones. The strongest bonds set that figure, which says little of a loosely held atom. Over all the modes, most of which carry little heat, the phonons' widths are on average 13.6% of their frequencies, and would be 6.6% without four-phonon scattering. Four-phonon collisions make 25% of the scattering of those that carry the heat.", "Half of the heat is carried by phonons below 16 cm⁻¹, and nine tenths below 70, in a spectrum that reaches 489 and whose widest gap runs from 368 to 488. Half is carried by free paths of over 5.0 nm, in modes that hold 0.27% of the heat capacity. Half is carried by phonons that are faster than 1.5 km/s, and half by those that live longer than 3.2 ps. These medians follow whichever modes still carry the heat, so more scattering can raise them.", "By frequency, in steps of 10 cm⁻¹ from zero, the shares of the heat are 21, 38, 7, 9, 7, 5, 3, 3, 2 and 2%, with 4% above 100. By branch, counted from the lowest at each wavevector, the first 6 carry 18, 32, 12, 1, 0 and 0%, and the other 186 together 37%.", "These are the 8 modes with the largest shares of the heat on this mesh of 125 wavevectors, each with its number of equivalent wavevectors, its frequency, speed and lifetime, and their joint share: branch 2 at q = (1/5, 0, 0), ×6, 9 cm⁻¹, 1.7 km/s, 14 ps, 11.9%; branch 2 at q = (1/5, 1/5, 0), ×12, 12 cm⁻¹, 1.6 km/s, 9.2 ps, 11.2%; branch 3 at q = (1/5, 0, 0), ×6, 16 cm⁻¹, 3.0 km/s, 3.8 ps, 9.8%; branch 1 at q = (1/5, 0, 0), ×6, 9 cm⁻¹, 1.7 km/s, 11 ps, 9.3%; branch 1 at q = (1/5, 1/5, 0), ×12, 12 cm⁻¹, 1.6 km/s, 3.1 ps, 4.0%; branch 7 at q = (1/5, 1/5, 1/5), ×8, 27 cm⁻¹, 2.0 km/s, 2.5 ps, 2.9%; branch 1 at q = (1/5, 1/5, 1/5), ×8, 15 cm⁻¹, 1.5 km/s, 4.0 ps, 2.7%; branch 2 at q = (1/5, 1/5, 1/5), ×8, 15 cm⁻¹, 1.5 km/s, 4.0 ps, 2.7%. The modes nearest Γ also stand for the longer waves that the mesh misses, so their shares, and those of the lowest frequencies, depend on the mesh. The four-phonon rates are sampled at random, so the lifetime and share of a mode that is scattered mostly that way can be far off.", "It would be 14% higher without four-phonon scattering, the same with one isotope of each element, and the same by relaxation times. Tunnelling between modes gives 77% of it, or 0.18 W/(m K), which is left out of the shares of the heat above. Our own correction for the longest sound waves, which phono3py's mesh samples poorly, gives 5% of the conductivity. In grains of 100 nm, whose walls scatter every phonon, it is 0.24 W/(m K), or 100% as much. That includes 0.19 W/(m K) of tunnelling, which was calculated again with the walls' scattering added to the modes' widths. Of the heat in those grains, tunnelling aside, half is carried below 18 cm⁻¹ and nine tenths below 72, and the lowest three branches carry 58%. Tunnelling isn't calculated again for the mean values without four-phonon scattering and with one isotope of each element, but is held at 0.18 W/(m K).", "By the fitted force constants, the lowest optical mode at Γ is 22 cm⁻¹, with 95% of its kinetic energy on Rb (71% on Rb1 and 24% on Rb2); and the lowest mode of the waves that double the cell, at X, is 20 cm⁻¹, moving the atoms mostly across the wavevector, with 82% of its kinetic energy on Rb (48% on Rb2 and 34% on Rb1) and 16% on Si (12% on Si2). Under 40 cm⁻¹ the fit can be off by tens of cm⁻¹, and can hide a weak instability. A mode can be low because its atoms are heavy, so these shares needn't show which atom is held most loosely.", "At 600 K its phonons are strongly damped. Heat then also shifts their frequencies, which is left out, and can change the value by a third or more.", "A separate calculation of its harmonic spectrum, by frozen waves, found no imaginary mode at its own wavevectors."]}, "run_times": {"this_property": ["Drawing of randomly displaced supercells: 3 s on 4 vCPUs (AMD EPYC).", "r²SCAN single point, 26 runs: from 16 s (192 atoms, 1 k-point) to 3.1 min (320 atoms, 2 k-points) on 16 vCPUs, summing to 36 min.", "r²SCAN DFPT permittivity and Born charges with their ground state (64 atoms, 2×2×2 k-mesh, further k-points of its own for the field's response): 2.0 min on 16 vCPUs (Intel Xeon).", "phono3py and FourPhonon, phonon Boltzmann transport with three-phonon scattering and randomly sampled four-phonon processes, after a fit of force constants to given forces (64 atoms, 125 three-phonon q-points): 8.2 min on 16 vCPUs (Intel Xeon).", "Together these used 12 vCPU-hours."]}}